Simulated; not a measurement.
{"film": "Ir", "face": "Ir(100)", "precursor": "Ir(C2H4)2Cp", "co_reactants": ["O2"], "abbreviations": {"CpH": "cyclopentadiene, C5H6", "Cp": "cyclopentadienyl, C5H5"}, "about": "A calculated cycle of thermal atomic layer deposition (ALD), in growth on one face of the film itself, so it says nothing of nucleation on another material. Its values are calculated, and use a measurement only where they say so. The precursor and the process may never have been tried, and volatility wasn't calculated. * marks an adsorbed species, (g) a gas and (s) a solid. Formulas show which atoms are joined, and no multiple bonds.", "caveat": "In rev-vdW-DF2's tests of this slab with Cl, CO and an adatom, a finer k-mesh than the energies' moved an energy of adsorption by up to 0.009 eV (0.5%), a wider cell (where the site was the same) by 0.02 eV (0.9%), and more held layers by 0.06 eV (3.3%), where the percentages are of those energies' mean size. This face is as it was cut. A real clean Ir(100) takes on a denser, nearly hexagonal top layer, which many adsorbates undo, and which wasn't calculated.", "series": ["Thermal ALD on Ir(100) with O2, in which the metal's precursor changes", "Thermal ALD on Ir(100) from Ir(C2H4)2Cp, in which the co-reactant changes", "Thermal ALD from Ir(C2H4)2Cp and O2, in which the film or its face changes"], "conditions": "Ir(C2H4)2Cp at 10 Pa for 2 s, then O2 at 100 Pa for 10 s, each followed by 5 s in vacuum.", "method": {"slab": "The slab was cut from the crystal at rev-vdW-DF2's lattice (a = 3.859 Å), and is 7.7 Å thick, with its lowest 60% of atoms held. In rev-vdW-DF2 its surface energy is 22% above that of the lowest face that was tried, (111).", "dft": "Plane-wave PAW DFT in our DFT code. Each adsorbed fragment and each step was calculated alone on a slab about 11 to 14 Å wide. Learned potentials proposed poses and paths, and rev-vdW-DF2 gave the structures and the adsorbates' harmonic vibrations. r²SCAN+rVV10, optB88-vdW and RPBE are single points on those. optB88-vdW is close kin to rev-vdW-DF2, so their agreement shows little. RPBE has no dispersion, and can leave a molecule unbound on those structures, which acts as a false barrier to its landing, so its kinetics means little for bulky precursors.", "network": "The steps were listed by rule: the loss of each ligand, the scissions of small fragments, chosen transfers of H and of ligands, and the ways to volatile products. A step outside that list may be faster. A metal complex or silane that any of our cycles doses is taken only in the pose in which it lands, even where a step makes it on the face. Some have a form that is lower by 0.2 to about 2 eV, so such a step can be far too slow. A larger ligand breaks down only by the one or two routes that a rough search with the learned potential PET-MAD found easiest, and takes H in one order. That choice matters: for one Ru precursor, adding other cycles' carbon fragments cut the growth 7 to 600 times, and the precursor's own deposition thousands of times.", "rates": "Harmonic transition-state theory, on the adsorbates' own modes less a saddle's lowest, with those under 50 cm⁻¹ raised to that, and ideal gases with their full entropy. There's no tunnelling, and equivalent paths count once. Diffusion and a molecule's landing in its adsorbed state are assumed to have no barrier. An atom joins or leaves a solid, with no barrier, as a bare adatom. On a flat face a lone one usually lies well above the solid, so the last ligand may leave more easily at a real step or island. A metal atom can also do so with one of the face's O, as at a kink, and in a further run with one halogen. Either can give etching, which may or may not be real. Where DFT's layers of a compound film's own elements, or of Al or Zn, gather into islands, atoms also pass straight between those and the solids, which can speed etching as well as growth, though a step's values are a lone adatom's. Other atoms first have to leave theirs.", "simulation": "Our own mean-field rate equations, with 15 sites a nm² and nothing fitted to measurements, ran from the clean face for up to 100 cycles. Residues can go on building up for thousands, so even a growth that isn't marked as still changing may later fall, or stop. By-products never return, one with a metal, Si or B but no C or H leaves no faster than its vapour pressure in that functional allows (where it isn't also a reactant, and the calculated solids and 100 Pa of O2 can make it up; RPBE's is often many powers of ten above the others', and can give false etching), and the face keeps its structure. In a cycle, residues stay on top and block the face, and a solid that their chemical potentials favour is only noted. The precursor was also run by itself, on the steps that all its cycles on this face share, and once more with its metal's carbides, nitrides, oxides and phosphides free to grow and one atomic layer of the film within reach. Any carbon of its own can also become graphite, with no barrier, in a third such run, and in no other. In those three its own O, and its N except on a nitride, are crowded as its other fragments are. No other solid has a surface of its own, so the model can miss the growth of an oxide that ends a real window. The cycles ended sooner only where they repeated exactly, or were very slow to integrate. Any others are marked as still changing if their deposit varied by over 5% plus 0.005 atoms a nm² in the last 30, unless they swing. A swing's mean can depend on the time steps. Bare foreign adatoms that are under 1e-20 a site name no solid, unless the face also holds islands of them, or bare carbon chains.", "crowding": "A fragment's binding weakens as in DFT's layers of it, or of one with the same two or more atoms other than H, and steeply beyond the densest, which a small cell can make too sharp for a large ligand. Any other, and NH3, is raised by the layer's spreading pressure times its van der Waals footprint, and if it's volatile by at most its binding. Any attraction in DFT's layers is left out, unless single atoms gather into islands. A gas with a calculated vapour pressure counts as volatile above 1e-4 Pa, a sharp switch that can itself start or stop the growth. Only this cycle's own layers lend their curves, so another cycle on this face may crowd the same fragment differently. A molecule that may lie on top of the layer takes almost no room, so one that evaporates slowly can pile up past a layer. A metal complex's saddle is raised as its reactants are, and any other by the mean of its two sides. There are no hydrogen bonds between unlike species, so NH3 and H2O are hindered too much. In 5678 of our rev-vdW-DF2 calculations of a fragment or a saddle in a layer of another, made after this rule was chosen, the mean rise was 0.52 eV, and 0.80 eV by this rule, whose mean error was 0.50 eV (77% of the rises' mean size). 40% of those layers were of O, CO, Cl or F, and 75% on pure metals. A full layer can jam, since a step's products need their whole size in it, which can give a false lack of growth. Growth can be very sensitive to those sizes: making one residue 7% smaller cut one cycle's a hundredfold, and giving fragments that differ only in H their own sizes, in place of one, moved some onsets by over 200 K, in several functionals alike. The model also assumes that H crowds only H, that bare metal atoms crowd only each other, that a co-reactant's own O, N, halogen, Si, B, Al or Zn species crowd only each other (but for O beside a halide or oxide precursor), and that all the rest crowd each other. In DFT's layers those groups do crowd each other. The assumption stands in for a real layer's defects and for reactions on top of it, so the groups' amounts can add up to more than a real face holds. One further run has a single group. Where a layer was calculated in two cells, and its lone fragment binds more strongly in the wider one than in the narrower, that gain is left out, as is any smaller repulsion."}, "checks_against_measurements": ["This model missed our pass mark against published processes (70% of each outcome right, and temperatures within 50 K, better than guessing their median and 75% in order). So did an earlier version, whose cases guided its changes. It ran at its own doses, on flat faces, and is fitted to no case, but wasn't built blind to any. Growth counted, self-limited or not, at any temperature that the paper tried, unless one foreign solid stayed favoured. The figures are rev-vdW-DF2's. Its new cases are too few for a pass. Of 6 processes that grew the metal, it grew it in 3, but all of those are just old cases with one more dose. In 6 that grew an oxide or a nitride, it grew no metal, but nothing else either. For 7 precursors, its temperatures of decomposition were a mean 219 K from the published ones (42% of the absolute temperature; +162 K with its sign), or 120 K (23%; +40 K) if their carbon can become graphite, against 85 K for guessing their median. Many of the published ones are only upper bounds, and one is disputed. On the old cases, which are no test of the changes, it grew the metal in 19 of the 24 that did (RPBE in 4, and rev-vdW-DF2 in 2 if every adsorbate crowds every other), and wrongly in 3 of the 11 that didn't. It was off by 78 K (16%; +58 K) in 18 lowest reported temperatures of growth, against 47 K for guessing, and by 267 K (50%; +255 K) in 8 of decomposition, or 126 K (24%; +37 K) with graphite, against 86 K. Temperatures outside 50 to 650 °C count as those ends, and without graphite 9 of the 15 precursors didn't decompose below 650 °C. Most of the processes that grew the metal burn the ligands of Ru, Rh or Ir, and none confirms the model's growth from a chloride, or of a silicide or an aluminide.", "The model also missed our pass mark on published processes for Co, Cu, Ni, Pt, W and four nitrides, with no silicide or aluminide among them. They were listed beforehand, but the model was then changed after runs on closely related cycles, and a few weren't calculated. In rev-vdW-DF2 it grew the metal in 13 of 15 that did (7 if every adsorbate crowds every other, and 4 in RPBE), though two of those were only a Cu precursor's own decomposition. The count stayed at 13 until more of nitrogen's steps were added, which made it 14, but that came after these results had been seen, so the gain is no test. It grew the metal in just 2 of 12 more that had been set aside as poorer tests. It grew a conducting nitride in 2 of 10 that did, and only from 450 °C. Of 28 that gave an oxide, another nitride or nothing, it wrongly grew the conductor in 11 (4 with that crowding), and nothing in 14. With O₂ or O₃ as the only co-reactant, all 12 processes of Co, Cu, Ni and W really gave oxides, but it gave the metal in 7. It was off by a mean 122 K (23% of the absolute temperature; +89 K with its sign) in 11 lowest reported temperatures of growth, most of all on the nitrides, against 79 K for guessing their median. In 11 temperatures of decomposition, many only bounds and none on Cu or Ni, it was off by 264 K (51%; +264 K), or 135 K (26%; +84 K) with graphite, against 66 K. Those figures count as 650 °C the 2 that didn't grow below that, and the 7 that didn't decompose (1 with graphite).", "Against the tabulated enthalpies of 26 whole reactions of 12 precursors (halides, carbonyls and RuO₄), for each molecule of precursor, the mean absolute error was 1.57 eV (47% of the mean size) in rev-vdW-DF2, 1.59 (47%) in r²SCAN+rVV10, 1.94 (57%) in optB88-vdW and 1.76 (52%) in RPBE. Every one was too far uphill in every method, so the methods' spread doesn't show this error. VASP repeated three of them in all but RPBE, and was a further 0.05 to 0.36 eV uphill (2% to 13% of the error). In rev-vdW-DF2, 93 differences between them of over 0.3 eV (5.1 on average) were 15% off, and 95% had the right sign. So rev-vdW-DF2 missed our pass mark (0.5 eV and 15%). For 3 that burn two precursors' ligands, the mean absolute error was 5.53 eV (8.9% of the mean size) in rev-vdW-DF2, 4.46 (7.1%) in r²SCAN+rVV10, 5.67 (9.1%) in optB88-vdW and 4.88 (7.8%) in RPBE. So rev-vdW-DF2 missed our pass mark (the same).", "Against 15 barriers of small molecules on Ru, Rh, Ir and NiAl, derived from measurements (three are those of functionals that match molecular beams, one of them RPBE), the mean absolute error was 0.41 eV (46% of the mean size) in rev-vdW-DF2, 0.50 (55%) in r²SCAN+rVV10, 0.35 (39%) in optB88-vdW and 0.16 (18%) in RPBE. On average rev-vdW-DF2 put the 7 from the gas 0.56 eV (77%) too low, the 5 splittings on the surface 0.29 eV (31%) too low and the 3 recombinations 0.28 eV (22%) too high. In rev-vdW-DF2, 29 differences between them of over 0.2 eV (0.87 on average) were 58% off, and 86% had the right sign. So rev-vdW-DF2 missed our pass mark (0.2 eV and 25%, with differences under 50% off and 85% right in sign). RPBE met it. Trends between faces are barely tested. No measured case had a halogen, a precursor or a large ligand, or was on Mo or a silicide.", "Against 9 binding energies of H, O and small molecules on Ru, Rh and Ir, derived from measurements, the mean absolute error was 0.33 eV (29% of the mean size) in rev-vdW-DF2, 0.49 (43%) in r²SCAN+rVV10, 0.33 (29%) in optB88-vdW and 0.29 (25%) in RPBE. In rev-vdW-DF2, all of them were too strong. RPBE's error is mostly that of NH₃ and two alkanes, which it binds too weakly or not at all. In rev-vdW-DF2, 7 differences between them of over 0.2 eV (0.61 on average) were 25% off, and 100% had the right sign. So rev-vdW-DF2 missed our pass mark (0.2 eV and 25%, with differences under 50% off and 85% right in sign). Trends between faces are barely tested. No measured case had a halogen, a precursor or a large ligand, or was on Mo or a compound."], "this_network": {"fragments": 96, "steps": {"with a saddle": 155, "with no saddle on their lowest proposed path": 2, "with an estimated top": 4, "dropped, since a fragment of theirs falls apart by itself": 1, "left out for want of a value": 1}, "layers": 13, "left_out": ["C2H5* → CH3* + CH2*"]}, "how_steps_are_given": "Each functional's list is the reaction energy and the barrier (electronic, in eV), and log10 of the rate constant per second at 200, 300 and 400 °C. All are for the bare face, and count from reactants that lie apart, so crowding changes them. A rate is the constant times each reactant's coverage, and a landing's is for one site at its dose's pressure. The bonds and the prefactor are rev-vdW-DF2's, and the prefactor goes with the electronic barrier at 300 °C. The lists of fastest steps rank only scissions, chosen transfers and desorption, and not additions or most other reverse steps, which may be faster.", "cycle": {"simulation": "rev-vdW-DF2's at 225 °C", "outcome": "self-limited growth", "its last cycle's balance for each Ir atom, to two figures, without traces but with side reactions, which an endless supply of gas can make huge": "Ir(C2H4)2Cp(g) + 12 O2(g) → Ir(s) + 0.12 C2H4(g) + 8.7 CO2(g) + 0.62 H2(g) + 5.6 H2O(g)", "route": "One closed route along that cycle's net flows, for one unit of Ir. Others run beside it, so its net reaction needn't be the balance.", "net": {"reaction": "Ir(C2H4)2Cp(g) + 49/4 O2(g) → Ir(s) + 9 CO2(g) + 13/2 H2O(g)", "electronic energy, and free energy at 200, 300 and 400 °C with each gas at 1 bar, in eV": {"rev-vdW-DF2": [-52.36, -53.23, -53.48, -53.74], "r²SCAN+rVV10": [-51.88, -52.74, -53.0, -53.26], "optB88-vdW": [-52.34, -53.2, -53.46, -53.72], "RPBE": [-51.36, -52.22, -52.48, -52.74]}, "agreement": "The functionals agree on the sign at 300 °C, where they differ by up to 1.00 eV, or 2% of its mean size.", "by_other_methods": {"about": "Enthalpy at 298 K, partly from measurement. The gases and the solid's free atoms are in each method, in Gaussians, with rev-vdW-DF2's vibrations. The atoms condense by their elements' measured enthalpies of sublimation (CRC Handbook, 2000), and a compound forms from its elements in rev-vdW-DF2. It has no spin–orbit coupling, whose lowering of a heavy atom would put deposition further downhill. No rate or simulation uses it. Against the tabulated enthalpies of 12 reductions of gaseous halides and oxides by H₂, the mean absolute error was 0.46 eV (20% of the mean size) in ωB97M-V, 0.55 (23%) in ωB97M(2) and 0.35 (15%) in CCSD(T). So ωB97M-V missed our pass mark (0.5 eV and 15%). On the 26 reactions by which the slabs' methods were checked, the mean absolute error was 0.72 eV (21% of the mean size) in ωB97M-V, 0.85 (25%) in ωB97M(2) and 0.32 (9.4%) in CCSD(T). On the 3 that burn ligands, the mean absolute error was 1.68 eV (2.7% of the mean size) in ωB97M-V, 1.68 (2.7%) in ωB97M(2) and 0.32 (2.1%) in CCSD(T) (on the 1 that gave a value). No scored case had Rh or Ir.", "enthalpy_at_25_°C_eV": {"CCSD(T)": -54.95, "ωB97M-V": -54.16, "ωB97M(2)": -53.67}}}, "doses": [{"dose": "Ir(C2H4)2Cp", "sum": "Ir(C2H4)2Cp(g) + 13/2 O* → Ir(s) + CCHCHC* + CHCCHC* + CO2(g) + 9/2 H2O(g)", "steps": [{"step": "Ir(C2H4)2Cp(g) → Ir(C2H4)2(Cp)*", "rev-vdW-DF2": [-1.6, 0.0, 3.7, 3.6, 3.6], "r²SCAN+rVV10": [-2.0, 0.0, 3.7, 3.6, 3.6], "optB88-vdW": [-1.54, 0.0, 3.7, 3.6, 3.6], "RPBE": [0.09, 0.09, -1.9, -1.6, -1.4]}, {"step": "Ir(C2H4)2(Cp)* + O* → Ir(cyclo[CCHCHCHCH])(C2H4)2* + OH*", "note": "Its top is the highest of several saddles.", "rev-vdW-DF2": [-3.51, 0.2, 11.6, 11.7, 11.8], "r²SCAN+rVV10": [-3.83, 0.2, 11.6, 11.7, 11.8], "optB88-vdW": [-3.36, 0.23, 11.2, 11.4, 11.5], "RPBE": [-2.63, 0.37, 9.8, 10.2, 10.5], "bonds_at_the_saddle": "C–H 1.34 Å, H–O 1.36 Å", "log10_prefactor": 13.5}, {"step": "Ir(cyclo[CCHCHCHCH])(C2H4)2* → Ir(C2H4)2* + cyclo[CCHCHCHCH]*", "rev-vdW-DF2": [-0.08, 0.49, 7.9, 8.8, 9.4], "r²SCAN+rVV10": [-0.13, 0.49, 7.9, 8.8, 9.4], "optB88-vdW": [-0.12, 0.48, 8.0, 8.9, 9.5], "RPBE": [-0.23, 0.47, 8.1, 8.9, 9.5], "bonds_at_the_saddle": "Ir–C 2.91 Å", "log10_prefactor": 13.1}, {"step": "Ir(C2H4)2* → Ir(C2H4)* + C2H4*", "rev-vdW-DF2": [-0.24, 0.19, 10.7, 11.0, 11.3], "r²SCAN+rVV10": [-0.2, 0.2, 10.6, 10.9, 11.2], "optB88-vdW": [-0.28, 0.18, 10.9, 11.2, 11.4], "RPBE": [-0.37, 0.2, 10.6, 11.0, 11.2], "bonds_at_the_saddle": "Ir–C 2.99 Å", "log10_prefactor": 12.7}, {"step": "cyclo[CCHCHCHCH]* → cyclo[CCCHCHCH]* + H*", "rev-vdW-DF2": [-0.08, 0.54, 8.5, 9.3, 9.9], "r²SCAN+rVV10": [-0.18, 0.5, 8.9, 9.7, 10.2], "optB88-vdW": [-0.03, 0.6, 7.8, 8.8, 9.4], "RPBE": [-0.08, 0.54, 8.4, 9.3, 9.9], "bonds_at_the_saddle": "C–H 1.51 Å", "log10_prefactor": 14.1}, {"step": "cyclo[CCCHCHCH]* → CCHCHCHC*", "rev-vdW-DF2": [-0.36, 0.94, 4.6, 6.3, 7.5], "r²SCAN+rVV10": [-0.5, 1.04, 3.5, 5.4, 6.8], "optB88-vdW": [-0.32, 0.83, 5.8, 7.3, 8.3], "RPBE": [-0.27, 0.72, 6.9, 8.2, 9.1], "bonds_at_the_saddle": "C–C 2.06 Å", "log10_prefactor": 14.5}, {"step": "Ir(C2H4)* → Ir* + C2H4*", "rev-vdW-DF2": [0.26, 5.0, 6.3, 7.2], "r²SCAN+rVV10": [0.28, 0.68, 5.1, 6.4, 7.2], "optB88-vdW": [0.24, 5.1, 6.3, 7.2], "RPBE": [0.52, 1.0, 1.7, 3.6, 4.8], "bonds_at_the_saddle": "Ir–C 3.28 Å", "log10_prefactor": 12.4}, {"step": "C2H4* → CH2CH* + H*", "times": "2", "rev-vdW-DF2": [-0.41, 0.29, 11.2, 11.4, 11.5], "r²SCAN+rVV10": [-0.57, 0.18, 12.3, 12.3, 12.3], "optB88-vdW": [-0.24, 0.45, 9.4, 10.0, 10.3], "RPBE": [-0.2, 0.47, 9.2, 9.8, 10.2], "bonds_at_the_saddle": "C–H 1.47 Å", "log10_prefactor": 13.9}, {"step": "CH2CH* → C2H2* + H*", "times": "2", "rev-vdW-DF2": [-0.76, 0.27, 10.6, 11.0, 11.4], "r²SCAN+rVV10": [-0.83, 0.22, 11.0, 11.4, 11.7], "optB88-vdW": [-0.77, 0.27, 10.5, 11.0, 11.3], "RPBE": [-0.74, 0.26, 10.6, 11.1, 11.4], "bonds_at_the_saddle": "C–H 1.44 Å", "log10_prefactor": 13.4}, {"step": "C2H2* → CHC* + H*", "times": "2", "rev-vdW-DF2": [0.21, 0.94, 4.5, 6.1, 7.2], "r²SCAN+rVV10": [0.11, 0.92, 4.7, 6.2, 7.3], "optB88-vdW": [0.27, 1.0, 3.9, 5.6, 6.8], "RPBE": [0.26, 0.98, 4.1, 5.7, 6.9], "bonds_at_the_saddle": "C–H 1.47 Å", "log10_prefactor": 14.3}, {"step": "2 CHC* → CHCCHC*", "rev-vdW-DF2": [0.23, 1.59, -4.1, -1.1, 1.0], "r²SCAN+rVV10": [0.32, 1.7, -5.3, -2.1, 0.1], "optB88-vdW": [0.22, 1.63, -4.5, -1.5, 0.7], "RPBE": [0.25, 1.61, -4.2, -1.2, 0.9], "bonds_at_the_saddle": "C–C 1.84 Å", "log10_prefactor": 12.9}, {"step": "Ir* → Ir(s)", "reaction_energy_eV": {"rev-vdW-DF2": -0.85, "r²SCAN+rVV10": -0.91, "optB88-vdW": -0.74, "RPBE": -0.7}}, {"step": "CCHCHCHC* + O* → CCHCHCHCO*", "rev-vdW-DF2": [0.07, 0.72, 5.4, 6.8, 7.7], "r²SCAN+rVV10": [0.24, 0.91, 3.5, 5.2, 6.4], "optB88-vdW": [0.09, 0.67, 6.0, 7.3, 8.1], "RPBE": [-0.14, 0.57, 7.1, 8.1, 8.9], "bonds_at_the_saddle": "C–O 1.99 Å", "log10_prefactor": 13.1}, {"step": "CCHCHCHCO* → CHCHCHC* + CO*", "rev-vdW-DF2": [-1.02, 0.25, 10.4, 10.9, 11.2], "r²SCAN+rVV10": [-1.19, 0.16, 11.4, 11.7, 11.9], "optB88-vdW": [-1.02, 0.27, 10.2, 10.7, 11.1], "RPBE": [-1.16, 0.19, 11.0, 11.3, 11.6], "bonds_at_the_saddle": "C–C 1.71 Å", "log10_prefactor": 13.1}, {"step": "CHCHCHC* → CCHCHC* + H*", "rev-vdW-DF2": [-0.2, 0.56, 8.5, 9.4, 10.0], "r²SCAN+rVV10": [-0.32, 0.51, 9.0, 9.8, 10.4], "optB88-vdW": [-0.15, 0.61, 8.0, 8.9, 9.6], "RPBE": [-0.16, 0.59, 8.1, 9.1, 9.7], "bonds_at_the_saddle": "C–H 1.42 Å", "log10_prefactor": 14.3}, {"step": "CO* + O* → CO2*", "rev-vdW-DF2": [0.86, 0.95, 2.3, 4.0, 5.2], "r²SCAN+rVV10": [0.84, 1.04, 1.4, 3.3, 4.6], "optB88-vdW": [0.95, 1.0, 1.4, 3.2, 4.5], "RPBE": [1.14, 1.14, -0.6, 1.6, 3.1], "bonds_at_the_saddle": "C–O 1.71 Å", "log10_prefactor": 12.4}, {"step": "CO2* → CO2(g)", "rev-vdW-DF2": [0.3, 0.3, 13.0, 13.1, 13.1], "r²SCAN+rVV10": [0.59, 0.59, 10.5, 11.6, 12.3], "optB88-vdW": [0.24, 0.24, 13.0, 13.1, 13.1], "RPBE": [-0.64, 0.0, 13.0, 13.1, 13.1], "log10_prefactor": 15.7}, {"step": "2 OH* → H2O* + O*", "times": "9/2", "rev-vdW-DF2": [0.47, 0.47, 9.8, 10.8, 11.4], "r²SCAN+rVV10": [0.59, 0.59, 8.5, 9.7, 10.6], "optB88-vdW": [0.47, 0.47, 9.8, 10.8, 11.3], "RPBE": [0.35, 0.35, 10.9, 11.2, 11.5], "bonds_at_the_saddle": "O–H 1.22 Å, H–O 1.22 Å", "log10_prefactor": 14.9}, {"step": "H2O* → H2O(g)", "times": "9/2", "rev-vdW-DF2": [0.56, 0.56, 9.5, 10.3, 10.9], "r²SCAN+rVV10": [0.72, 0.72, 7.8, 9.0, 9.7], "optB88-vdW": [0.56, 0.56, 9.5, 10.3, 10.9], "RPBE": [0.14, 0.14, 13.0, 13.1, 13.1], "log10_prefactor": 15.3}, {"step": "H* + O* → OH*", "times": "8", "rev-vdW-DF2": [-0.02, 0.82, 5.0, 6.5, 7.5], "r²SCAN+rVV10": [-0.02, 0.93, 3.8, 5.5, 6.7], "optB88-vdW": [-0.04, 0.86, 4.6, 6.1, 7.2], "RPBE": [-0.07, 0.84, 4.8, 6.2, 7.3], "bonds_at_the_saddle": "O–H 1.40 Å", "log10_prefactor": 13.6}]}, {"dose": "O2", "sum": "CCHCHC* + CHCCHC* + 49/4 O2(g) → 8 CO2(g) + 2 H2O(g) + 13/2 O*", "steps": [{"step": "CHCCHC* → 2 CHC*", "rev-vdW-DF2": [-0.23, 1.36, -0.3, 2.1, 3.9], "r²SCAN+rVV10": [-0.32, 1.38, -0.5, 1.9, 3.7], "optB88-vdW": [-0.22, 1.4, -0.8, 1.7, 3.5], "RPBE": [-0.25, 1.36, -0.3, 2.1, 3.9], "bonds_at_the_saddle": "C–C 1.84 Å", "log10_prefactor": 14.1}, {"step": "O2(g) → O2*", "times": "49/4", "rev-vdW-DF2": [-2.0, 0.0, 5.2, 5.1, 5.1], "r²SCAN+rVV10": [-1.94, 0.0, 5.2, 5.1, 5.1], "optB88-vdW": [-2.02, 0.0, 5.2, 5.1, 5.1], "RPBE": [-1.32, 0.0, 5.2, 5.1, 5.1]}, {"step": "O2* → 2 O*, with no saddle by assumption", "times": "49/4", "note": "Many starts of O2* fell apart as they relaxed on the learned potential PET-MAD, so the simulation lets it split and rejoin with no saddle, beside any path that has one. DFT didn't test that.", "reaction_energy_eV": {"rev-vdW-DF2": -2.23, "r²SCAN+rVV10": -2.42, "optB88-vdW": -2.26, "RPBE": -2.06}}, {"step": "CCHCHC* + O* → CCHCHCO*", "rev-vdW-DF2": [-0.09, 1.01, 1.8, 3.6, 4.9], "r²SCAN+rVV10": [0.03, 1.08, 1.0, 3.0, 4.4], "optB88-vdW": [-0.21, 0.92, 2.7, 4.4, 5.6], "RPBE": [-0.31, 1.05, 1.4, 3.3, 4.7], "bonds_at_the_saddle": "C–O 2.13 Å", "log10_prefactor": 12.5}, {"step": "CCHCHCO* → CHCHC* + CO*", "rev-vdW-DF2": [0.79, 5.3, 6.8, 7.8], "r²SCAN+rVV10": [-0.83, 0.75, 5.7, 7.1, 8.0], "optB88-vdW": [-0.7, 0.82, 5.0, 6.5, 7.5], "RPBE": [-0.8, 0.77, 5.5, 6.9, 7.9], "bonds_at_the_saddle": "C–C 1.65 Å", "log10_prefactor": 13.7}, {"step": "CHCHC* + O* → CHCHCO*", "rev-vdW-DF2": [-0.12, 0.76, 4.9, 6.2, 7.2], "r²SCAN+rVV10": [-0.05, 0.88, 3.6, 5.2, 6.3], "optB88-vdW": [-0.09, 0.78, 4.6, 6.0, 7.0], "RPBE": [-0.29, 0.82, 4.2, 5.7, 6.8], "bonds_at_the_saddle": "C–O 2.00 Å", "log10_prefactor": 12.9}, {"step": "CHCHCO* → C2H2* + CO*", "rev-vdW-DF2": [-1.49, 0.05, 12.3, 12.4, 12.5], "r²SCAN+rVV10": [-1.59, 0.04, 12.5, 12.6, 12.6], "optB88-vdW": [-1.53, 0.07, 12.2, 12.3, 12.3], "RPBE": [-1.63, 0.05, 12.3, 12.4, 12.5], "bonds_at_the_saddle": "C–C 1.70 Å", "log10_prefactor": 12.9}, {"step": "C2H2* + O* → CHCHO*", "rev-vdW-DF2": [0.42, 1.32, -1.3, 1.1, 2.9], "r²SCAN+rVV10": [0.38, 1.36, -1.8, 0.8, 2.6], "optB88-vdW": [0.41, 1.33, -1.4, 1.1, 2.8], "RPBE": [0.44, 1.35, -1.7, 0.8, 2.6], "bonds_at_the_saddle": "C–O 1.91 Å", "log10_prefactor": 12.7}, {"step": "CHCHO* → HCO* + CH*", "rev-vdW-DF2": [-0.62, 1.0, 3.1, 4.8, 6.1], "r²SCAN+rVV10": [-0.67, 1.11, 1.9, 3.9, 5.3], "optB88-vdW": [-0.52, 1.01, 3.0, 4.8, 6.1], "RPBE": [-0.6, 0.88, 4.4, 5.9, 7.0], "bonds_at_the_saddle": "C–C 1.88 Å", "log10_prefactor": 13.7}, {"step": "CHC* + O* → CHCO*", "times": "2", "rev-vdW-DF2": [0.01, 1.58, -3.9, -1.0, 1.1], "r²SCAN+rVV10": [0.12, 1.69, -5.1, -1.9, 0.3], "optB88-vdW": [-0.01, 1.53, -3.4, -0.5, 1.5], "RPBE": [-0.21, 1.57, -3.9, -0.9, 1.1], "bonds_at_the_saddle": "C–O 1.89 Å", "log10_prefactor": 12.9}, {"step": "CHCO* → CO* + CH*", "times": "2", "rev-vdW-DF2": [-1.29, 0.5, 8.6, 9.5, 10.1], "r²SCAN+rVV10": [-1.47, 0.51, 8.5, 9.4, 10.0], "optB88-vdW": [-1.27, 0.49, 8.7, 9.5, 10.1], "RPBE": [-1.4, 0.52, 8.4, 9.3, 10.0], "bonds_at_the_saddle": "C–C 1.86 Å", "log10_prefactor": 13.9}, {"step": "HCO* → CO* + H*", "times": "4", "rev-vdW-DF2": [-0.87, 0.71, 7.1, 8.4, 9.3], "r²SCAN+rVV10": [-0.95, 0.84, 5.7, 7.2, 8.3], "optB88-vdW": [-0.91, 0.65, 7.7, 8.9, 9.7], "RPBE": [-1.19, 0.41, 10.3, 11.0, 11.5], "bonds_at_the_saddle": "C–H 1.17 Å", "log10_prefactor": 14.6}, {"step": "CO* + O* → CO2*", "times": "8", "values": "as above"}, {"step": "CO2* → CO2(g)", "times": "8", "values": "as above"}, {"step": "CH* + O* → HCO*", "times": "3", "rev-vdW-DF2": [0.26, 0.91, 2.9, 4.6, 5.8], "r²SCAN+rVV10": [0.32, 1.0, 1.9, 3.8, 5.1], "optB88-vdW": [0.23, 0.84, 3.7, 5.2, 6.3], "RPBE": [0.28, 0.93, 2.7, 4.4, 5.7], "bonds_at_the_saddle": "C–O 1.99 Å", "log10_prefactor": 12.6}, {"step": "H* + O* → OH*", "times": "4", "values": "as above"}, {"step": "2 OH* → H2O* + O*", "times": "2", "values": "as above"}, {"step": "H2O* → H2O(g)", "times": "2", "values": "as above"}]}]}, "competing_reactions": {"fastest_steps_of_each_reactant_and_ligand": {"Ir(C2H4)2(Cp)*": [{"step": "Ir(C2H4)2(Cp)* + O* → Ir(cyclo[CCHCHCHCH])(C2H4)2* + OH*", "values": "as above"}, {"step": "Ir(C2H4)2(Cp)* → Ir(C2H4)2* + (Cp)*", "note": "Its top is the highest of several saddles.", "rev-vdW-DF2": [-4.13, 0.2, 10.4, 10.7, 10.9], "r²SCAN+rVV10": [-4.46, 0.2, 10.4, 10.7, 10.9], "optB88-vdW": [-4.04, 0.2, 10.4, 10.7, 10.9], "RPBE": [-3.4, 0.18, 10.6, 10.9, 11.1], "bonds_at_the_saddle": "Ir–C 2.59 Å", "log10_prefactor": 12.5}, {"step": "Ir(C2H4)2(Cp)* + O* → Ir(C2H4)2* + cyclo[CH(O)CHCHCHCH]*", "note": "Its top isn't a converged saddle, but is held where a learned potential's was.", "rev-vdW-DF2": [-3.36, 0.28, 8.8, 9.3, 9.7], "r²SCAN+rVV10": [-3.7, 0.27, 9.0, 9.5, 9.8], "optB88-vdW": [-3.27, 0.29, 8.7, 9.2, 9.6], "RPBE": [-2.59, 0.31, 8.5, 9.1, 9.5], "log10_prefactor": 11.8}, {"step": "Ir(C2H4)2(Cp)* → Ir(C2H4)2Cp(g)", "rev-vdW-DF2": [1.6, 1.6, 0.5, 3.5, 5.5], "r²SCAN+rVV10": [2.0, 2.0, -3.7, 0.0, 2.5], "optB88-vdW": [1.54, 1.54, 1.2, 4.0, 5.9], "RPBE": [-0.09, 0.0, 13.0, 13.1, 13.1], "log10_prefactor": 17.6}], "O2*": [{"step": "O2* → 2 O*", "rev-vdW-DF2": [-2.23, 0.08, 12.4, 12.5, 12.6], "r²SCAN+rVV10": [-2.42, 0.14, 11.7, 11.9, 12.1], "optB88-vdW": [-2.26, 0.06, 12.6, 12.7, 12.8], "RPBE": [-2.06, 0.08, 12.3, 12.5, 12.6], "bonds_at_the_saddle": "O–O 1.61 Å", "log10_prefactor": 13.2}, {"step": "O2* → O2(g)", "rev-vdW-DF2": [2.0, 2.0, -4.0, -0.4, 2.1], "r²SCAN+rVV10": [1.94, 1.94, -3.5, 0.0, 2.5], "optB88-vdW": [2.02, 2.02, -4.3, -0.6, 1.9], "RPBE": [1.32, 1.32, 3.2, 5.5, 7.1], "log10_prefactor": 17.1}], "C2H4*": [{"step": "C2H4* → CH2CH* + H*", "values": "as above"}, {"step": "C2H4* + O* → CH2CH* + OH*", "rev-vdW-DF2": [-0.43, 0.93, 3.7, 5.2, 6.3], "r²SCAN+rVV10": [-0.58, 0.89, 4.1, 5.5, 6.5], "optB88-vdW": [-0.28, 1.02, 2.7, 4.4, 5.6], "RPBE": [-0.28, 1.07, 2.2, 4.0, 5.2], "bonds_at_the_saddle": "C–H 1.38 Å, H–O 1.23 Å", "log10_prefactor": 13.4}, {"step": "C2H4* → 2 CH2*", "rev-vdW-DF2": [-0.02, 1.13, 1.7, 3.7, 5.1], "r²SCAN+rVV10": [-0.1, 1.11, 2.0, 3.9, 5.3], "optB88-vdW": [0.02, 1.21, 1.0, 3.1, 4.6], "RPBE": [0.04, 1.25, 0.5, 2.7, 4.2], "bonds_at_the_saddle": "C–C 1.98 Å", "log10_prefactor": 13.7}, {"step": "C2H4* → C2H4(g)", "rev-vdW-DF2": [1.68, 1.68, -0.7, 2.3, 4.4], "r²SCAN+rVV10": [1.92, 1.92, -3.2, 0.2, 2.6], "optB88-vdW": [1.63, 1.63, -0.1, 2.8, 4.8], "RPBE": [0.92, 0.92, 7.4, 9.0, 10.1], "log10_prefactor": 17.1}], "(Cp)*": [{"step": "(Cp)* → CHCHCHCHCH*", "rev-vdW-DF2": [0.34, 0.94, 3.0, 4.7, 5.9], "r²SCAN+rVV10": [0.29, 0.91, 3.4, 5.0, 6.2], "optB88-vdW": [0.36, 0.99, 2.5, 4.3, 5.6], "RPBE": [0.38, 0.98, 2.6, 4.4, 5.6], "bonds_at_the_saddle": "C–C 1.98 Å", "log10_prefactor": 13.0}, {"step": "(Cp)* + O* → cyclo[CCHCHCHCH]* + OH*", "rev-vdW-DF2": [0.54, 1.08, 1.6, 3.5, 4.8], "r²SCAN+rVV10": [0.5, 1.09, 1.6, 3.5, 4.8], "optB88-vdW": [0.56, 1.14, 1.0, 3.0, 4.4], "RPBE": [0.55, 1.15, 0.9, 2.9, 4.3], "bonds_at_the_saddle": "C–H 1.71 Å, H–O 1.05 Å", "log10_prefactor": 13.0}, {"step": "(Cp)* → cyclo[CCHCHCHCH]* + H*", "rev-vdW-DF2": [0.57, 1.29, 1.0, 3.2, 4.8], "r²SCAN+rVV10": [0.51, 1.31, 0.8, 3.0, 4.6], "optB88-vdW": [0.6, 1.32, 0.7, 2.9, 4.5], "RPBE": [0.62, 1.33, 0.7, 2.9, 4.5], "bonds_at_the_saddle": "C–H 1.62 Å", "log10_prefactor": 14.6}]}, "the_precursor_alone": {"about": "One dose and purge of the precursor on the clean face at 400 °C, in rev-vdW-DF2's simulation.", "gases_given_off_less_taken_up_per_nm2": {"H2(g)": 6.9, "Ir(C2H4)2Cp(g)": -1.6, "C2H4(g)": 0.12}, "left_on_each_nm2": {"CHCCHC*": 2.9, "C*": 2.1}, "one_of_its_routes": "Ir(C2H4)2Cp(g) → Ir(s) + 2 CHCCHC* + 9/2 H2(g) + C*", "steps": [{"step": "Ir(C2H4)2Cp(g) → Ir(C2H4)2(Cp)*", "values": "as above"}, {"step": "Ir(C2H4)2(Cp)* → Ir(C2H4)2* + (Cp)*", "values": "as above"}, {"step": "Ir(C2H4)2* → Ir(C2H4)* + C2H4*", "values": "as above"}, {"step": "(Cp)* → CHCHCHCHCH*", "values": "as above"}, {"step": "CHCHCHCHCH* → CHCHCCHCH* + H*", "note": "Its lowest proposed path had no saddle. Any further barrier is the height of a pose on that path over the lowest one.", "rev-vdW-DF2": [-0.85, 0.0, 13.0, 13.1, 13.1], "r²SCAN+rVV10": [-1.06, 0.0, 13.0, 13.1, 13.1], "optB88-vdW": [-0.8, 0.0, 13.0, 13.1, 13.1], "RPBE": [-0.77, 0.0, 13.0, 13.1, 13.1], "log10_prefactor": 13.1}, {"step": "CHCHCCHCH* → CHCHCCHC* + H*", "rev-vdW-DF2": [0.44, 1.2, 1.8, 3.9, 5.3], "r²SCAN+rVV10": [0.37, 1.21, 1.7, 3.8, 5.2], "optB88-vdW": [0.48, 1.25, 1.3, 3.4, 4.9], "RPBE": [0.5, 1.24, 1.3, 3.4, 4.9], "bonds_at_the_saddle": "C–H 1.46 Å", "log10_prefactor": 14.4}, {"step": "CHCHCCHC* → CHCCHC* + CH*", "rev-vdW-DF2": [-0.4, 1.25, 0.4, 2.7, 4.2], "r²SCAN+rVV10": [-0.44, 1.28, 0.2, 2.5, 4.1], "optB88-vdW": [-0.26, 1.3, -0.1, 2.2, 3.9], "RPBE": [-0.42, 1.24, 0.6, 2.8, 4.4], "bonds_at_the_saddle": "C–C 2.03 Å", "log10_prefactor": 13.7}, {"step": "Ir(C2H4)* → Ir* + C2H4*", "values": "as above"}, {"step": "C2H4* → CH2CH* + H*", "times": "2", "values": "as above"}, {"step": "CH2CH* → C2H2* + H*", "times": "2", "values": "as above"}, {"step": "C2H2* → CHC* + H*", "times": "2", "values": "as above"}, {"step": "2 CHC* → CHCCHC*", "values": "as above"}, {"step": "CH* → C* + H*", "rev-vdW-DF2": [0.09, 1.03, 3.5, 5.2, 6.5], "r²SCAN+rVV10": [0.01, 1.06, 3.3, 5.0, 6.3], "optB88-vdW": [0.13, 1.09, 2.9, 4.8, 6.1], "RPBE": [0.14, 1.08, 3.0, 4.8, 6.1], "bonds_at_the_saddle": "C–H 1.46 Å", "log10_prefactor": 14.3}, {"step": "2 H* → H2*, with no saddle by assumption", "times": "9/2", "note": "Many starts of H2* fell apart as they relaxed on the learned potential PET-MAD, so the simulation lets it split and rejoin with no saddle, beside any path that has one. DFT didn't test that.", "reaction_energy_eV": {"rev-vdW-DF2": 1.24, "r²SCAN+rVV10": 1.51, "optB88-vdW": 1.13, "RPBE": 1.04}}, {"step": "H2* → H2(g)", "times": "9/2", "rev-vdW-DF2": [0.05, 0.05, 11.7, 11.6, 11.6], "r²SCAN+rVV10": [0.07, 0.07, 11.5, 11.5, 11.4], "optB88-vdW": [0.06, 0.06, 11.5, 11.5, 11.5], "RPBE": [-0.03, 0.0, 12.6, 12.3, 12.2], "log10_prefactor": 12.1}, {"step": "Ir* → Ir(s)", "values": "as above"}]}, "by_thermodynamics": {"about": "Each reactant's most favourable overall reaction by itself or with the film, whatever its rate, among the calculated solids and this network's gases, by rev-vdW-DF2's free energy at 300 °C.", "Ir(C2H4)2Cp": {"reaction": "Ir(C2H4)2Cp(g) → Ir(s) + 23/4 C(s) + 13/4 CH4(g)", "electronic energy, and free energy at 200, 300 and 400 °C with each gas at 1 bar, in eV": {"rev-vdW-DF2": [-5.13, -6.44, -6.68, -6.92], "r²SCAN+rVV10": [-5.27, -6.58, -6.82, -7.06], "optB88-vdW": [-5.21, -6.52, -6.77, -7.0], "RPBE": [-4.32, -5.63, -5.88, -6.11]}, "agreement": "The functionals agree on the sign at 300 °C, where they differ by up to 0.94 eV, or 14% of its mean size."}, "O2": {"reaction": "Ir(s) + O2(g) → IrO2(s)", "electronic energy, and free energy at 200, 300 and 400 °C with each gas at 1 bar, in eV": {"rev-vdW-DF2": [-2.81, -1.81, -1.61, -1.41], "r²SCAN+rVV10": [-2.98, -1.98, -1.78, -1.58], "optB88-vdW": [-3.06, -2.06, -1.87, -1.67], "RPBE": [-1.8, -0.8, -0.61, -0.41]}, "agreement": "The functionals agree on the sign at 300 °C, where they differ by up to 1.26 eV, or 86% of its mean size."}}, "decomposition_in_the_gas": {"method": "Single points in Gaussian bases in our DFT code, on PBE0-D3(BJ) structures, for the single steps that a search with the learned potential OrbMol-v2 found likeliest. Saddles have transition-state theory's rates, and bonds that break without one a ceiling, from rejoining at every collision. The rates are for 10 Pa of the vapour in 100 Pa of N2, and are forward ones alone, so less is lost where the products rejoin. Surfaces, chains and routes of several steps aren't counted, and can be far faster. Against 5 measured rates of silanes' and aluminium alkyls' eliminations at high pressure, the rates were off by a mean factor of 18.1 in ωB97M-V, 19.8 in PBE0-D3(BJ) and 86.0 in r²SCAN-D4. As free-energy barriers, in ωB97M-V, 8 differences between them of over 0.2 eV (0.68 on average) were 29% off, and 100% had the right sign. So ωB97M-V missed our pass mark (tenfold, with differences under 50% off and 85% right in sign). No transition metal's rate was checked, nor the slowing at low pressure. These rates aren't in the simulation.", "Ir(C2H4)2Cp": {"fastest_at_400_°C": "Ir(C2H4)2Cp → Ir(C2H4)Cp + C2H4", "log10 of a ceiling on the calculated channels' forward rate per second at 200, 300 and 400 °C": {"ωB97M-V": [-3.6, 0.2, 2.9], "PBE0-D3(BJ)": [-4.6, -0.6, 2.2], "r²SCAN-D4": [-4.5, -0.5, 2.4], "ωB97M(2)": [-5.3, -1.1, 1.8], "CCSD(T)": [-4.0, -0.1, 2.7]}}, "O2": {"fastest_at_400_°C": "O2 → 2 O", "log10 of a ceiling on the calculated channels' forward rate per second at 200, 300 and 400 °C": {"ωB97M-V": [-48.3, -38.7, -32.0], "PBE0-D3(BJ)": [-49.1, -39.4, -32.5], "r²SCAN-D4": [-51.4, -41.2, -34.1], "ωB97M(2)": [-47.9, -38.4, -31.7], "CCSD(T)": [-45.8, -36.6, -30.2]}}}}, "simulated_growth": {"about": "Simulated every 25 °C. Growth is the metal's atoms a nm² in the last cycle, and counts from 0.15. It's unlimited, as in chemical vapour deposition, if it's over 30 or if a dose of the precursor by itself still deposits over a quarter as much after 200 to 1,900 s of it, on the shared steps, which lack any traps or routes that this cycle's add. That deposit may then still be changing, by tenfold or more. What one reactant deposits otherwise is named at about that share, and etching is a net loss of the metal. Such rates assume an endless supply of gas. Self-limited growth needn't be saturated, since the cycle may clear the residues that stop a reactant by itself. A window is where growth is self-limited, the metal's share of the deposit is within 9 at.% of the film's, the precursor doesn't go on depositing with its residues, and no foreign solid is named. One is named only if it's favoured at the end of every dose (in unlimited growth, of the precursor's), among the elements and the incomplete set of compounds, nearly all binary, that were calculated. The face also has to hold over one atom a nm² of each of its foreign elements, even if only in whole ligands, so a solid may be favoured within a window too. Of several, the one that gains most for each of its atoms is named, though another may be more stable. Where the cycles swing, and no solid passes that test in all of them, one that passes it in over half of them is named. All four functionals put every checked deposition from a halide, a carbonyl or RuO4 too far uphill, by about half of its enthalpy's mean size, so a lack of growth, or etching, may be false even where they agree.", "doubt": "The precursor's carbon has no sink in the model's main runs, so any that stays shuts the face, and limits the growth by assumption. A lack of deposition by the precursor alone, or a window's upper end, is therefore no sign that it's stable. In the other limit, if its carbon can also become graphite with no barrier, which may be too easy, the precursor alone first goes on depositing at 250 °C in rev-vdW-DF2. Only bare C atoms and chains become graphite, so any other fragments can jam the face, and delay that by over 100 K. IrO2 or IrO3 leaves as fast as its vapour pressure in the model allows at 325 to 650 °C in rev-vdW-DF2; 500 to 650 °C in r²SCAN+rVV10; 350 to 650 °C in optB88-vdW. That rate is an upper bound, and the pressure can be several powers of ten off, so any etching, onset or end of growth there is unsure. Up to 400 °C the film is etched as IrO3 in only some functionals (400 °C in rev-vdW-DF2; 400 °C in optB88-vdW; 50 to 400 °C in RPBE), so that may be their error. At 50 °C that gas's vapour pressure is about 1e-21 Pa in rev-vdW-DF2, 1e-30 Pa in r²SCAN+rVV10, 1e-22 Pa in optB88-vdW and 1e2 Pa in RPBE.", "rev-vdW-DF2": {"outcomes": {"50 to 375 °C": "self-limited growth", "400 to 650 °C": "etching"}, "°C": [100, 150, 200, 250, 300, 350, 400], "Ir in a cycle": [1.6, 0.98, 2.2, 2.2, 2.2, 1.7, -4.8], "Ir from the precursor alone, with no sink for its carbon": [0, 0, 0, 0, 0, 0, 0], "Ir from the precursor alone, if its residues can form solids, and its carbon graphite, with no barrier": [0, 0, 0, 2.5, 4.5, 17, 370], "still_changing_in_the_last_cycle": "100 °C", "C left in broken ligands by its first dose": [15, 16, 16, 17, 16, 15, 14]}, "r²SCAN+rVV10": {"outcomes": {"50 °C": "no growth of Ir, with solid IrO2 favoured", "75 °C": "self-limited growth, with solid IrO2 favoured", "100 to 550 °C": "self-limited growth", "575 to 650 °C": "etching"}, "°C": [100, 150, 200, 250, 300, 350, 400], "Ir in a cycle": [1.7, 1.4, 2.2, 2.3, 2.3, 2.2, 2.1], "Ir from the precursor alone, with no sink for its carbon": [0, 0, 0, 0, 0, 0, 0], "Ir from the precursor alone, if its residues can form solids, and its carbon graphite, with no barrier": [0, 0, 0, 0.0057, 3.1, 6.5, 45], "still_changing_in_the_last_cycle": "125 °C", "C left in broken ligands by its first dose": [15, 16, 16, 17, 17, 16, 15], "at_50_°C_where_the_cycles_give_no_growth": {"left_on_each_nm2": {"O*": 13, "CHCHO*": 4.2, "cyclo[CCCHCH(O)CH]*": 0.73, "CCCHO*": 0.1}, "most_limiting_step": "cyclo[CCCHCH(O)CH]* → CHCCCHCHO*, in the dose and purge of O2. Its barrier on the bare face is 1.13 eV. Made ten times faster both ways, it raises the growth a few cycles later from 2.2e-05 to 8.9e-05, the most of 28 tried that pile up no residue. Over the last 20 of 200 more cycles the mean growth is 0.00022 with that haste, and 1.9e-05 without."}}, "optB88-vdW": {"outcomes": {"50 °C": "self-limited growth, with solid IrO2 favoured", "75 to 375 °C": "self-limited growth", "400 to 650 °C": "etching"}, "°C": [100, 150, 200, 250, 300, 350, 400], "Ir in a cycle": [2.0, 2.1, 2.5, 2.5, 2.4, 2.1, -0.15], "Ir from the precursor alone, with no sink for its carbon": [0, 0, 0, 0, 0, 0, 0], "Ir from the precursor alone, if its residues can form solids, and its carbon graphite, with no barrier": [0, 0, 0, 2.7, 4.3, 8.3, 140], "C left in broken ligands by its first dose": [15, 16, 16, 16, 16, 14, 14]}, "RPBE": {"outcomes": {"50 to 650 °C": "etching"}, "°C": [100, 150, 200, 250, 300, 350, 400], "Ir in a cycle": [-20000, -13000000, -12000000, -10000000, -8800000, -7600000, -6500000], "Ir from the precursor alone, with no sink for its carbon": [0, 0, 0, 0, 0, 0, 0], "Ir from the precursor alone, if its residues can form solids, and its carbon graphite, with no barrier": [0, 0, 0, 0, 0, 0, 0], "C left in broken ligands by its first dose": [0, 0.007, 0.013, 0.023, 0.036, 0.052, 0.07]}, "rev-vdW-DF2, if every adsorbate crowds every other": {"50 to 225 °C": "no growth of Ir, with solid IrO2 favoured", "250 to 275 °C": "no growth of Ir, with solid C favoured", "300 °C": "self-limited growth, with solid C favoured", "325 to 350 °C": "self-limited growth", "375 to 650 °C": "etching"}}, "one_simulated_cycle": {"about": "Cycle 3 of rev-vdW-DF2's simulation at 225 °C, on each nm². Only the largest amounts are given.", "doses": [{"dose": "Ir(C2H4)2Cp", "gases_given_off_less_taken_up": {"H2O(g)": 7.5, "CO2(g)": 2.9, "Ir(C2H4)2Cp(g)": -2.2, "H2(g)": 1.4, "C2H4(g)": 0.27, "CO(g)": 0.067}, "left_after_its_purge": {"CHCCHC*": 1.3, "CHCHCCH*": 1.2, "CCHCHC*": 0.74, "CHCHCCHCH*": 0.5, "CHCHCCHC*": 0.19, "C*": 0.052}}, {"dose": "O2", "gases_given_off_less_taken_up": {"O2(g)": -26, "CO2(g)": 17, "H2O(g)": 5.2}, "left_after_its_purge": {"O*": 13}}]}, "simulated_window_up_to_400_°C": {"rev-vdW-DF2": "50 to 375 °C", "r²SCAN+rVV10": "100 to 400 °C", "optB88-vdW": "75 to 375 °C", "RPBE": "none", "agreement": "The functionals disagree on whether there is one.", "rev-vdW-DF2, if every adsorbate crowds every other": "325 to 350 °C", "rev-vdW-DF2, if the steps whose tops weren't found have no barrier": "50 to 375 °C", "what the precursor's own deposition leaves of each window if its carbon can also become graphite with no barrier": {"rev-vdW-DF2": "50 to 225 °C", "r²SCAN+rVV10": "100 to 275 °C", "optB88-vdW": "75 to 225 °C"}, "caveat": "Within rev-vdW-DF2's window, a long dose of the precursor by itself favours solid C. It might go on decomposing on that solid, which the model can't show, so a real window may end far lower.", "solids_within_a_cycle": "At 225 °C rev-vdW-DF2 favours solid C after Ir(C2H4)2Cp, by 0.68 eV an atom; and IrO2 after O2, by 0.49 eV an atom. The model keeps such atoms on top, for another dose to remove, so a real film may be less pure, or that solid.", "self-limited growth, without the window's other conditions": {"rev-vdW-DF2": "50 to 375 °C", "r²SCAN+rVV10": "75 to 400 °C", "optB88-vdW": "50 to 375 °C", "RPBE": "none"}}}